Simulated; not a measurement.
{"formula": "Si3O2Cl8", "space_group": "Pnma", "property": "orbital make-up of the electronic states", "method": {"name": "r²SCAN+rVV10, with Löwdin's projections of the states", "program": "our DFT code", "known_error": "In our tests on 61 crystals, our DFT code and VASP agreed within 0.05 eV on a centre and 1 point on a share nine times in ten, but another choice of orbitals often changes a share by 10 to 60% of itself, and typically moves a centre by 0.1 eV, or by 0.3 for an early metal's d and 0.7 for a metal's p."}, "notes": ["Our DFT code projects the states on free atoms' orbitals, made orthogonal by Löwdin's method, and our own script averages over energy, so counts and shares are approximate.", "A shell's centre is the mean energy of the middle 80% of its filled states, over all its element's atoms, and its marks are the means around their 10% and 90% points. Its count includes its share of the bonds, so a formally empty shell has one too.", "What a shell has below the lowest energy that is counted, as in the 2s bands of N, O and F, is left out, so its count can be short.", "Energies are from the valence-band top, and states are counted down to −12 eV. A shell may have gaps between its marks, so its centre is a mean and needn't be a level. Weight in a distant band can pull a mark far out, and the centre too.", "The shares of the highest filled and the lowest empty state are means over any states that are degenerate with them. Those within 0.3 eV can differ, since a flatter band nearby can outweigh that state.", "The remaining notes are on the crystal's structure and ground state.", "In a crystal of molecules, the gap in r²SCAN+rVV10 was typically 35 to 45% narrower than by G₀W₀ in our tests."], "caution": "Some of these results are doubtful; see the notes after them.", "values": {"filled_shells": {"Si 3p": {"electrons_per_atom": 1.1, "centre_eV": -3.75, "lower_mark_eV": -5.9, "upper_mark_eV": -1.7}, "O 2p": {"electrons_per_atom": 5.2, "centre_eV": -3.57, "lower_mark_eV": -7.9, "upper_mark_eV": -1.0}, "Cl 3p": {"electrons_per_atom": 5.3, "centre_eV": -1.48, "lower_mark_eV": -4.1, "upper_mark_eV": -0.3}}, "shares_within_0.3_eV_of_the_valence_band_top_percent": {"Cl 3p": 95, "O 2p": 4, "the rest": 1}, "shares_within_0.3_eV_of_the_conduction_band_bottom_percent": {"Cl 3p": 23, "Si 3p": 2, "O 2p": 1, "the rest": 74}, "shares_of_the_highest_filled_state_percent": {"Cl 3p": 100}, "shares_of_the_lowest_empty_state_percent": {"Cl 3p": 22, "O 2p": 1, "the rest": 78}}, "structure": {"cell": {"a": 10.535, "b": 20.195, "c": 6.119}, "sites": [["Si", "4c", 0.212, 0.25, 0.0278], ["Si", "8d", 0.083, 0.1142, 0.1172], ["O", "8d", 0.1496, 0.1857, 0.1393], ["Cl", "4c", 0.1802, 0.25, 0.7017], ["Cl", "4c", 0.4003, 0.25, 0.0854], ["Cl", "8d", 0.0531, 0.0789, 0.4208], ["Cl", "8d", 0.0841, 0.6234, 0.0429], ["Cl", "8d", 0.1984, 0.0519, 0.9511]], "relaxed_in": "r²SCAN+rVV10", "starting_structure": "a measured one from the Crystallography Open Database"}, "ground_state": {"method": "r²SCAN+rVV10", "program": "our DFT code", "energy_above_hull_meV_per_atom": 12, "magnetic_order": "none"}, "notes_on_the_results": {"notes": ["The rest of the states lies in shells that aren't named, such as most elements' outer s, or in no orbital, as between the atoms. At the conduction-band bottom it is so large that the named shells are a poor description."]}, "run_times": {"this_property": ["Our DFT code, r²SCAN+rVV10 single point with density of states (52 atoms, 36 k-points, 162-point k-mesh for the density of states): 3.1 min on 16 vCPUs (Intel Xeon)."]}}